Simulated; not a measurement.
{"formula": "Ag2Hf(PO4)2", "space_group": "P-3", "property": "Seebeck coefficient against doping and temperature", "of": {"carriers": "holes"}, "method": {"name": "Boltzmann equation at a constant relaxation time, on r²SCAN's bands with spin–orbit coupling", "program": "The DFT code and BoltzTraP2 26.3.1", "known_error": "In our only tests with gaps over 1 eV in r²SCAN, on three oxides and TiCoSb, whose gaps reach 2.2 eV, it fell short of all 14 measured coefficients, typically by a third. Our checks add no k-points between the lines that a note describes, so a value can occasionally be off by several times what they show, above all where many bands cross near an edge, as in a supercell."}, "notes": ["Each mass is that of one parabolic band with as many holes and the same conductivity or Seebeck coefficient.", "The values without an axis are for grains of all orientations side by side.", "While one sign of carrier conducts, the coefficient depends on how the relaxation time changes with energy, and not on its length. The second set of values has scattering in proportion to the density of states, which in doped crystals missed measurements by more, nearly always falling short, and sometimes had the wrong sign.", "Doping only moves the Fermi level in the static crystal's bands, which is crude at 10²¹ per cm³. Phonon drag and polarons are left out, and whether the crystal can be so doped or so heated isn't calculated.", "The remaining notes are on the crystal's structure and ground state.", "r²SCAN puts Cu's and Ag's filled d levels too high, so such a compound's gap is typically 0.8 to 1.5 eV too narrow, and can close."], "caution": "Some of these results are doubtful; see the notes after them.", "structure": {"cell": {"a": 5.025, "c": 8.416}, "sites": [["Ag", "2d", "1/3", "2/3", 0.3482], ["Hf", "1a", 0, 0, 0], ["P", "2d", "1/3", "2/3", 0.7901], ["O", "2d", "1/3", "2/3", 0.6119], ["O", "6g", 0.0652, 0.3614, 0.8556]], "relaxed_in": "r²SCAN", "starting_structure": "a calculated one, made by putting other elements into a structure from the Materials Project or the Crystallography Open Database and relaxing it with the learned potential PET-OMat"}, "values": {"net_doping_per_cm3": [1e+18, 1e+19, 1e+20, 1e+21], "seebeck_coefficient_microvolt_per_K": {"300 K": [795, 597, 398, 200], "600 K": [841, 643, 444, 245], "900 K": [865, 666, 468, 268]}, "seebeck_coefficient_with_scattering_by_density_of_states_microvolt_per_K": {"300 K": [770, 572, 374, 176], "600 K": [835, 636, 438, 240], "900 K": [868, 670, 471, 273]}, "seebeck_coefficient_by_axis_microvolt_per_K": {"a": {"300 K": [795, 596, 398, 199], "600 K": [845, 646, 448, 249], "900 K": [873, 675, 476, 277]}, "c": {"300 K": [796, 597, 399, 200], "600 K": [839, 641, 442, 242], "900 K": [859, 661, 462, 262]}}, "conductivity_over_relaxation_time_1e18_per_ohm_m_s": {"300 K": [0.0036, 0.036, 0.36, 3.3], "600 K": [0.0019, 0.019, 0.19, 1.8], "900 K": [0.0013, 0.013, 0.13, 1.2]}, "conductivity_over_relaxation_time_by_axis_1e18_per_ohm_m_s": {"a": {"300 K": [0.002, 0.02, 0.2, 1.8], "600 K": [0.0011, 0.011, 0.11, 1.0], "900 K": [0.00074, 0.0074, 0.073, 0.7]}, "c": {"300 K": [0.0067, 0.067, 0.67, 6.1], "600 K": [0.0035, 0.035, 0.35, 3.3], "900 K": [0.0023, 0.023, 0.23, 2.2]}}, "fermi_level_below_the_valence_band_top_eV": {"300 K": [-0.19, -0.13, -0.07, -0.01], "600 K": [-0.44, -0.32, -0.2, -0.08], "900 K": [-0.69, -0.52, -0.34, -0.15]}, "conductivity_mass_in_electron_masses": {"300 K": [7.8, 7.8, 7.9, 8.7], "600 K": [15, 15, 15, 16], "900 K": [22, 22, 23, 24]}, "seebeck_mass_in_electron_masses": {"300 K": [10, 10, 10, 9.6], "600 K": [7.4, 7.4, 7.4, 7.0], "900 K": [5.9, 5.9, 5.9, 5.6]}, "highest_power_factor_over_relaxation_time_1e10_W_per_m_K2_s": {"300 K": 13, "600 K": 11, "900 K": 8.6}, "doping_at_that_power_factor_per_cm3": {"300 K": 1e+21, "600 K": 1e+21, "900 K": 1e+21}, "seebeck_coefficient_at_that_power_factor_microvolt_per_K": {"300 K": 200, "600 K": 245, "900 K": 268}, "gap_of_these_bands_eV": 3.32}, "ground_state": {"method": "r²SCAN", "program": "dft", "energy_above_hull_meV_per_atom": 51, "magnetic_order": "none"}, "notes_on_the_results": {"notes": ["The holes are so heavy that they may hop rather than move in bands, which the calculation assumes.", "The bands have a gap of 3.32 eV, against a gap of 3.39 eV without spin–orbit coupling.", "Within 0.3 eV of their top, the valence bands have maxima at a point near k = (0.67, −0.33, 0.35) (2 valleys), at a point near k = (0.57, −0.14, 0.27) (2 valleys, 0.07 eV lower), at a point near k = (0.67, −0.33, 0.29) (2 valleys, 0.14 eV lower) and at Γ (one valley, 0.19 eV lower). Here k is in the reciprocal axes of the conventional cell. Valleys with a barrier of under 15 meV between them count as one. Where two bands cross, the interpolation can make the crossing look like a valley.", "The sums count the calculated bands' states within 1.2 eV of the band edges, with BoltzTraP2's limit on the Fermi function's argument (fd._FD_XMAX) set to 60. For the second set, our script finds the mean squared velocity at each energy in bins of 0.005 meV, on up to eight randomly shifted k-meshes.", "BoltzTraP2 interpolated the bands from 247 k-points that symmetry leaves distinct, and misses further points near the edges by about 1 meV. The crystal's lattice planes lie up to 8.4 Å apart, so each k-point near a band edge was put on a line of 12 across the zone, at right angles to those planes. As a check, the sums were repeated with lines of half as many, and with a Fourier series that is smoother from one line to the next, each time with other random shifts. That changes the given tables of Seebeck coefficients and conductivities by 4% or less, with a coefficient's size taken as at least 86 μV/K and at most 500.", "The highest power factor is sought among the dopings of 10¹⁷ to 10²¹ per cm³ that give the coefficient the carriers' own sign, and leave the Fermi level within 0.5 eV of the gap. At 300, 600 and 900 K it is still rising at one of those limits."]}, "run_times": {"this_property": ["r²SCAN+SOC single point with band energies, 3 runs (13 atoms, 75 k-points): from 5 s (bands at 3 k-points) to 11 s (bands at 65 k-points) on 16 vCPUs (AMD EPYC), summing to 27 s.", "r²SCAN+SOC single point with band energies (13 atoms, 75 k-points, bands at 181 k-points): 57 s on 16 vCPUs (Intel Xeon).", "BoltzTraP2, band interpolation and Boltzmann transport, 3 runs (13 atoms, 11 bands): from 22 s to 29 s (both of those: 247 irreducible k-points) on 4 vCPUs (AMD EPYC), summing to 75 s.", "BoltzTraP2, band interpolation and search for valleys (13 atoms, 11 bands, 72 irreducible k-points): 3 s on 4 vCPUs (AMD EPYC).", "Together these used 28 vCPU-minutes."]}}